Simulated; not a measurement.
{"formula": "Ba4SrMg5", "space_group": "P4/mmm", "property": "plasma frequency and Fermi velocity", "method": {"name": "r²SCAN", "program": "The DFT code and BoltzTraP2 26.3.1", "known_error": "In our tests on 28 metals, its plasma frequencies missed the measured ones by 13% in the median and were mostly too high, most of all in the magnets Fe and FeSn, at 1.7 and 2.6 times the measured."}, "notes": ["BoltzTraP2 interpolated the bands from 144 irreducible k-points. The sums over the Fermi surface are at 300 K, without spin–orbit coupling. The plasma frequency is Drude's, unscreened. All electrons are taken to have one mean free path λ, which isn't calculated. Correlations that make electrons heavier are left out."], "structure": {"cell": {"a": 4.34, "c": 21.747}, "sites": [["Ba", "2g", 0, 0, 0.194], ["Ba", "2g", 0, 0, 0.3982], ["Sr", "1a", 0, 0, 0], ["Mg", "1d", 0.5, 0.5, 0.5], ["Mg", "2h", 0.5, 0.5, 0.0896], ["Mg", "2h", 0.5, 0.5, 0.2962]], "relaxed_in": "r²SCAN", "starting_structure": "a calculated one from the Alexandria database"}, "values": {"plasma_frequency_eV": 3.5, "rms_fermi_velocity_1e5_m_per_s": 4.99, "resistivity_times_mean_free_path_1e-16_ohm_m2": 21.6, "lowest_plasma_frequency_eV": 3.15, "highest_plasma_frequency_eV": 3.66, "resistivity_times_mean_free_path_along_best_axis_1e-16_ohm_m2": 18.5, "resistivity_times_mean_free_path_along_worst_axis_1e-16_ohm_m2": 32.5}, "ground_state": {"method": "r²SCAN", "program": "dft", "energy_above_hull_meV_per_atom": 31, "magnetic_order": "none"}, "notes_on_the_results": {"notes": ["The plasma frequency is 3.66 eV in the ab plane and 3.15 along c, with a root mean square of 3.50. On their own k-mesh, these sums have 0.77 states per eV and atom at the Fermi level.", "The resistivity times λ is 18.5 × 10⁻¹⁶ Ω m² in the ab plane and 32.5 along c, with a harmonic mean of 21.6."]}, "run_times": {"this_property": ["r²SCAN single point with band energies, 5 runs (10 atoms, 128 k-points): from 10 s (bands at 40 k-points) to 18 s (bands at 320 k-points) on 16 vCPUs (AMD EPYC), summing to 69 s.", "BoltzTraP2, band interpolation and Boltzmann transport, 3 runs (10 atoms, 11 bands): from 5 s (40 irreducible k-points) to 5 s (144 irreducible k-points) on 4 vCPUs (AMD EPYC), summing to 15 s.", "Together these used 19 vCPU-minutes."]}}